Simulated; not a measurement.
{"formula": "CrCoRuGa", "space_group": "F-43m", "property": "Mössbauer parameters", "of": {"nucleus": "99Ru"}, "method": {"name": "r²SCAN", "program": "dft", "known_error": "In our tests its isomer shifts missed 11 measured ones by 0.06 mm/s on average, of a range of 1.9."}, "notes": ["The parameters are for atoms at rest. Velocities are for the γ ray of 89.4 keV. The coupling is eQVzz, for the excited level's tabulated quadrupole moment Q of +231 mb (Stone, IAEA, INDC(NDS)-0833, 2021).", "The hyperfine field rests on the calculated magnetic order, leaves out its orbital and dipolar parts, which can be as large, and isn't given as a value. In our tests on two oxides, with parallel spins, it was 0.9 and 2.9 times the measured one.", "The isomer shift is against Ru metal, from the density at the nucleus by a straight line that is fitted to the measured shifts of 11 sites. Four of those are complex ions, which we calculated in salts of our own choice. We haven't compared this nucleus's calculated couplings with measured ones.", "The gradients are those of the magnetic state, whose order, uneven filling of the orbitals or slight distortion can give a site a gradient or an asymmetry that the structure's symmetry forbids.", "The remaining notes are on the crystal's structure and ground state.", "r²SCAN puts the magnetic metals Cr, Fe and Co too low in energy beside many of their compounds, so one that has been made can seem unstable, most of all where that element is among its competing phases.", "r²SCAN can give a metal moments that are too large, or that the real one lacks, and can choose the wrong order."], "caution": "The crystal's structure or ground state is in some doubt; see the notes after the results.", "structure": {"cell": {"a": 5.857}, "sites": [["Cr", "4a", 0, 0, 0], ["Co", "4c", 0.25, 0.25, 0.25], ["Ru", "4d", 0.75, 0.75, 0.75], ["Ga", "4b", 0.5, 0.5, 0.5]], "relaxed_in": "r²SCAN", "starting_structure": "a calculated one from the Open Quantum Materials Database"}, "values": {"sites": {"Ru": {"isomer_shift_mm_per_s": -0.21, "quadrupole_coupling_mm_per_s": -0.08, "Vzz_1e21_V_per_m2": -1.06, "asymmetry": 0, "Vzz_axis": "along ⟨111⟩ (along its bonds to Cr and Ga)", "contact_hyperfine_field_T": null}}}, "ground_state": {"method": "r²SCAN", "program": "dft", "energy_above_hull_meV_per_atom": 36, "magnetic_order": "antiferromagnetic"}, "notes_on_the_results": {"notes": ["At Ru the calculation gives a contact hyperfine field of size 2.9 T.", "By Löwdin's projections, Ru's d orbitals hold 7.49 electrons, and dxy + dx²−y² − (dxz + dyz)/2 − dz² is −0.02, with z along the axis of Vzz. These counts move charge from anions to cations, so they compare only between sites with like neighbours, and to about 0.03 electron. A positive imbalance makes Vzz more positive, but uneven p orbitals, which aren't counted, often outweigh it.", "The structure's symmetry would allow no gradient at Ru, but the magnetic order, or a distortion too slight to be shown, breaks that symmetry.", "The remaining notes are on the crystal's structure and ground state.", "In its magnetic order, a distortion shifts atoms by up to 0.02 Å, which is averaged out in the structure that is given."]}, "run_times": {"this_property": ["r²SCAN single point with electric field gradients, 2 runs (8 atoms, spin-polarised): 40 s (2,048 k-points) and 73 s (4,000 k-points) on 16 vCPUs (AMD EPYC).", "r²SCAN single point (8 atoms, 864 k-points, spin-polarised): 87 s on 4 vCPUs (AMD EPYC).", "Together these used 36 vCPU-minutes."]}}